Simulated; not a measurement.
{"material": "amorphous In₈Se₅₆S₃₆", "nominal_atomic_percent": {"In": 8.0, "S": 36.0, "Se": 56.0}, "how_its_cells_were_made": "A learned potential (a NEP) cooled 6 melts of about 100 atoms (starting temperature 1200 K) at 0.7 K/ps, under 0.3 GPa, and another, PET-MAD, annealed them. VASP, in r²SCAN+rVV10 without spin, then relaxed each glass's atoms and volume at 0 K. The melts were cooled under a load, which was chosen to bring six trial glasses near their measured densities. So fast a quench leaves more disorder than a real glass has, and the composition may really crystallise or unmix.", "cell": "Number 2 of 6. One cell's values scatter about the glass's.", "atoms_in_the_cell": {"In": 8, "S": 36, "Se": 56}, "structure": {"method": "A learned potential's quench, last relaxed in r²SCAN+rVV10 by our DFT code.", "cubic_cell_side_angstrom": 14.331, "positions_angstrom": {"In": [[8.85, 11.69, 1.99], [13.09, 8.91, 1.47], [12.8, 12.89, 1.8], [6.54, 7.49, 3.07], [8.68, 8.67, 13.91], [10.54, 1.05, 14.3], [9.19, 1.03, 10.62], [9.23, 12.28, 12.33]], "S": [[4.03, 0.38, 11.2], [7.03, 0.47, 1.99], [7.69, 5.32, 2.75], [2.7, 6.41, 10.69], [13.88, 10.3, 9.0], [4.0, 10.53, 12.13], [11.96, 12.83, 7.39], [10.53, 3.53, 0.03], [3.07, 0.87, 5.14], [6.28, 5.96, 13.88], [4.07, 7.44, 3.42], [14.26, 1.42, 4.29], [2.75, 5.96, 0.43], [2.74, 12.74, 1.76], [1.78, 4.74, 3.92], [1.7, 1.12, 3.48], [4.9, 11.74, 13.52], [4.76, 1.07, 4.09], [4.27, 3.57, 2.01], [13.78, 13.41, 8.19], [10.75, 6.35, 8.97], [13.81, 1.14, 7.89], [5.16, 3.12, 3.79], [2.65, 0.73, 12.63], [4.9, 10.02, 8.46], [7.36, 10.29, 4.92], [6.97, 13.02, 2.92], [10.7, 9.28, 7.39], [5.44, 5.25, 12.18], [13.48, 10.43, 10.96], [9.64, 8.08, 8.48], [13.42, 2.24, 9.56], [0.88, 12.41, 4.79], [10.02, 10.91, 14.21], [4.1, 8.7, 7.13], [7.54, 11.37, 6.65]], "Se": [[10.62, 11.97, 8.98], [0.86, 6.34, 13.78], [7.2, 2.54, 6.25], [1.14, 3.06, 10.11], [3.18, 7.95, 1.49], [0.33, 8.02, 3.63], [1.46, 7.74, 11.94], [1.34, 3.91, 5.91], [1.18, 11.45, 2.7], [8.54, 1.03, 5.14], [13.94, 3.24, 1.14], [5.49, 11.82, 7.31], [5.28, 0.54, 0.49], [6.17, 1.31, 8.07], [4.81, 6.99, 10.91], [11.94, 7.32, 12.46], [9.08, 3.7, 8.54], [12.61, 3.89, 13.72], [11.27, 7.38, 0.46], [12.85, 0.56, 13.06], [11.51, 9.32, 11.3], [13.41, 13.58, 4.51], [2.01, 9.27, 6.72], [11.03, 4.17, 3.36], [13.76, 12.09, 13.82], [7.69, 11.09, 10.67], [9.96, 10.5, 4.01], [8.44, 6.11, 13.37], [1.71, 2.77, 12.31], [4.16, 4.15, 8.17], [4.37, 11.27, 1.28], [9.73, 6.08, 3.29], [7.02, 9.43, 1.4], [13.28, 6.37, 6.46], [2.26, 11.67, 11.38], [12.87, 6.91, 8.69], [0.58, 10.1, 0.09], [8.14, 8.86, 11.32], [14.23, 0.79, 0.6], [10.71, 1.49, 6.04], [7.44, 5.41, 9.07], [5.96, 5.53, 7.31], [11.15, 13.45, 10.77], [9.88, 3.5, 10.75], [7.45, 8.13, 5.45], [10.51, 14.05, 2.18], [8.35, 0.32, 13.03], [1.08, 8.63, 8.8], [11.07, 3.77, 5.74], [14.29, 5.7, 3.17], [12.93, 8.45, 5.3], [2.27, 5.37, 7.51], [5.59, 2.84, 0.37], [7.85, 14.2, 8.76], [3.03, 13.22, 9.82], [12.27, 10.66, 3.24]]}}, "density": {"method": "The volume that VASP's r²SCAN+rVV10 gave after the learned potential's quench.", "known_error": "It was about 4% under the measured density in 32 chalcogenide glasses and films.", "g_per_cm3": 3.66}, "thermal_conductivity": {"method": "Calculated by the harmonic theory of Allen and Feldman, in r²SCAN+rVV10 without spin, by our plane-wave PAW DFT code. That relaxed the cell's atoms again at its volume, to 0.003 eV/Å, and found its force constants by perturbation theory, at 300 eV and Γ. They were interpolated to 4×4×4 wavevectors. The long-ranged forces of the Born charges are left out in this cell, where the filled and empty levels at that k-point, which may be a defect's, lie within 0.5 eV, and the levels there are smeared by 0.05 eV. A mode's diffusivity sums its couplings to the others by the heat flux, and we gave that sum's delta function a Gaussian's standard deviation of 0.4 meV, which is four spacings of the lower half of the modes. The modes have Bose–Einstein statistics, and the structure is frozen at every temperature. Anharmonicity, the long free paths of sound waves, any electrons' heat and a film's interfaces are left out.", "known_error": "It usually reads low, and it failed its check on changes. For about 35 chalcogenide glasses and films at room temperature, it gave a median of about 0.75 of the measured value, and 0.6 to 1.15 for eight in ten. Most bulk selenides read about 0.7, as did Ge₂Sb₂Te₅, the best-measured film, while one laboratory's films and two Te-rich glasses mostly read high. It followed the changes among bulk Ge–Ga–Se glasses, but among like tellurides it did worse than assuming none. Other temperatures are unchecked, and many such glasses soften or crystallise below 600 K.", "cautions": ["Some of these results are doubtful; see the notes after them."], "at_300_k_w_per_m_k": 0.128, "along_x_y_and_z_at_300_k_w_per_m_k": [0.135, 0.124, 0.126], "by_temperature_w_per_m_k": {"100 K": 0.12, "150 K": 0.125, "200 K": 0.127, "250 K": 0.128, "300 K": 0.128, "400 K": 0.129, "500 K": 0.129, "600 K": 0.129}, "notes_on_the_results": {"cautions": ["In this cell, some interpolated modes away from Γ are imaginary, and are left out."]}}, "run_times": ["r²SCAN+rVV10 relaxation, perturbation theory and Allen–Feldman sums in our DFT code (100 atoms): 821 s on 16 vCPUs (AMD EPYC)."]}